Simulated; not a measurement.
{"formula": "CuC2N3", "space_group": "Cmcm", "property": "electronic permittivity and Born charges", "method": {"name": "HSE06 perturbation theory, with the ions held, on the structure from r²SCAN+rVV10", "program": "dft", "known_error": "In our tests of HSE06 on 19 crystals without moments, the electronic permittivity was typically 2% from the measured one, and at worst 35% too low."}, "notes": ["The indices and the reflectance, at normal incidence, hold well below the gap and above the vibrations, and the polarisability is by Clausius and Mossotti's relation. A single permittivity is a mean over directions, and the single index and the reflectance follow from the mean electronic permittivity. The principal indices are listed lowest first, and the birefringence is their spread.", "Tensors have x along a and y in the plane of a and b, and a Born tensor is that of the atom at its site's listed position, with a row for each direction of the field. An element's sites are numbered in the structure's order.", "The structure's stability wasn't tested in HSE06.", "The remaining notes are on the crystal's structure and ground state.", "The gap in r²SCAN+rVV10 is typically 20 to 30% too narrow, by our tests."], "values": {"electronic_permittivity": 3.85, "refractive_index": 1.96, "principal_refractive_indices": [1.646, 1.708, 2.433], "birefringence": 0.787, "reflectance_below_the_gap": 0.105, "electronic_polarisability_Å3_per_formula_unit": 8.86, "electronic_permittivity_tensor": [[2.71, 0, 0], [0, 2.92, 0], [0, 0, 5.92]], "born_charges_e": [{"site": "Cu", "mean": 0.8, "tensor": [[0.8, 0, 0], [0, 0.76, -0.36], [0, -0.35, 0.84]]}, {"site": "C", "mean": 1.59, "tensor": [[0.42, 0, 0], [0, 0.69, 0.54], [0, 1.36, 3.65]]}, {"site": "N1", "mean": -1.86, "tensor": [[-0.41, 0, 0], [0, -0.8, 0], [0, 0, -4.36]]}, {"site": "N2", "mean": -1.06, "tensor": [[-0.61, 0, 0], [0, -0.67, 0.02], [0, -0.22, -1.89]]}]}, "structure": {"cell": {"a": 3.37, "b": 5.791, "c": 15.611}, "sites": [["Cu", "4a", 0, 0, 0], ["C", "8f", 0, 0.1842, 0.1767], ["N", "4c", 0, 0.2846, 0.25], ["N", "8f", 0, 0.1196, 0.1059]], "relaxed_in": "r²SCAN+rVV10", "starting_structure": "a calculated one from the Materials Cloud three-dimensional crystals database, as copied in the data set Massive Atomic Diversity"}, "ground_state": {"method": "r²SCAN+rVV10", "program": "dft", "energy_above_hull_meV_per_atom": 346, "magnetic_order": "none"}, "notes_on_the_results": {"notes": ["The field's k-mesh was a little too coarse. So the response is corrected by two thirds of the change that r²SCAN shows from that mesh to a converged one, since HSE06's electronic permittivity changed by about that share in our tests. Uncorrected, its mean is 3.78."]}, "run_times": {"this_property": ["HSE06 single point (12 atoms, 32 k-points): 13 s on 16 vCPUs (AMD EPYC).", "HSE06 DFPT permittivity and Born charges with their ground state (12 atoms, 32 k-points): 9.9 min on 16 vCPUs (Intel Xeon).", "r²SCAN DFPT permittivity and Born charges with their ground state (12 atoms, 32 k-points): 33 s on 4 vCPUs (AMD EPYC).", "r²SCAN DFPT permittivity and Born charges with their ground state (12 atoms, 128 k-points, 128-point k-mesh for the field's response in a reduced basis): 2.1 min on 16 vCPUs (Intel Xeon).", "Together these used 3.3 vCPU-hours."]}}